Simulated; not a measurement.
{"formula": "Cs2ZrSb2", "space_group": "Ibam", "property": "electric field gradients and quadrupole couplings", "method": {"name": "r²SCAN+rVV10", "program": "dft", "known_error": "In our tests on 74 crystals, 83 quadrupole couplings of various elements lay typically 10% from the measured ones, and within 25% four times in five, though small ones can be far off."}, "notes": ["The gradients are for atoms at rest. Vzz is the tensor's principal value of largest size. A coupling is the size of eQVzz/h, for the isotope's tabulated quadrupole moment Q (Stone, IAEA, INDC(NDS)-0833, 2021).", "Spin–orbit coupling is left out, which can move the gradients at and beside Sb. In our tests it moved some heavy elements' by next to nothing, and Bi's in Bi₂Se₃ by over half.", "The remaining notes are on the crystal's structure and ground state.", "Without spin–orbit coupling, a narrow gap in r²SCAN+rVV10 of a compound of Sb, Te, Hg or Tl can be too wide as well as too narrow."], "structure": {"cell": {"a": 8.227, "b": 15.456, "c": 7.338}, "sites": [["Cs", "8j", 0.1497, 0.3485, 0], ["Zr", "4a", 0, 0, 0.25], ["Sb", "8j", 0.182, 0.0992, 0]], "relaxed_in": "r²SCAN+rVV10", "starting_structure": "a guess, made by putting other elements into another crystal's structure, and relaxing or resizing it with learned potentials"}, "values": {"sites": {"Cs": {"Vzz_1e21_V_per_m2": -3.62, "asymmetry": 0.73, "isotope": "133Cs", "quadrupole_coupling_size_MHz": 0.3, "highest_NQR_line_MHz": 0.061}, "Zr": {"Vzz_1e21_V_per_m2": -7.49, "asymmetry": 0.04, "isotope": "91Zr", "quadrupole_coupling_size_MHz": 31.9, "highest_NQR_line_MHz": 9.56}, "Sb": {"Vzz_1e21_V_per_m2": 14.8, "asymmetry": 0.25, "Vzz_axis": "at 89° to its shortest bond (to Zr)", "isotope": "121Sb", "quadrupole_coupling_size_MHz": 194, "highest_NQR_line_MHz": 57.6}}}, "ground_state": {"method": "r²SCAN+rVV10", "program": "dft", "energy_above_hull_meV_per_atom": 28, "magnetic_order": "none"}, "notes_on_the_results": {"notes": ["By Löwdin's projections, Sb's p orbital along the axis of Vzz holds 1.28 electrons, and the two across it 1.32 each on average. These counts move charge from anions to cations, so they compare only between sites with like neighbours, and to about 0.03 electron. In our tests an imbalance of under 0.2 electron followed the gradient poorly."]}, "run_times": {"this_property": ["r²SCAN+rVV10 single point with electric field gradients (10 atoms, 75 k-points): 36 s on 4 vCPUs (Intel Xeon).", "r²SCAN+rVV10 single point (10 atoms, 75 k-points): 50 s on 4 vCPUs (Intel Xeon).", "Together these used 5.7 vCPU-minutes."]}}